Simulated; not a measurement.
{"formula": "SrMg5Ag2", "space_group": "Immm", "property": "Bader charges", "method": {"name": "r²SCAN, with Bader's analysis of the density", "program": "our DFT code", "known_error": "In our tests on over 100 crystals, our DFT code's and VASP's mean charges of an element differed by 0.01 e in the median, and by about 0.3 e at most, in perchlorates, where our DFT code's match a calculation with all the electrons."}, "notes": ["A Bader charge is not an oxidation state: in a salt it's usually smaller, and in an alloy it also counts how the atoms share the space.", "Our own script averages the atoms' charges, and gives any maximum of the density on a bond between two like atoms of a non-metal or metalloid to those atoms.", "Electrons between the atoms, as in an electride, count as an atom's unless the density has a maximum there."], "structure": {"cell": {"a": 4.381, "b": 8.423, "c": 10.61}, "sites": [["Sr", "2a", 0, 0, 0], ["Mg", "2d", 0.5, 0, 0.5], ["Mg", "8l", 0, 0.1854, 0.3426], ["Ag", "4j", 0.5, 0, 0.2437]], "relaxed_in": "r²SCAN", "starting_structure": "a calculated one from the Alexandria database"}, "values": {"mean_charges_e": {"Sr": 1.36, "Mg": 1.01, "Ag": -3.21}, "mean_basin_volumes_Å3": {"Sr": 22.6, "Mg": 13.8, "Ag": 52.1}}, "ground_state": {"method": "r²SCAN", "program": "our DFT code", "energy_above_hull_meV_per_atom": 26, "magnetic_order": "none"}, "run_times": {"this_property": ["Our DFT code, r²SCAN single point with Bader charges (8 atoms, 540 k-points): 24 s on 4 vCPUs (AMD EPYC)."]}}